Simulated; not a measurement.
{"formula": "Pr5GeSi2", "space_group": "I4/mcm", "property": "surface energy and work function", "of": {"face": "(1 1 0)", "terminations": ["2 Pr, with Pr2Ge2 at 0.81 Å beneath it as cut", "Si, with Pr4Si2 at 1.27 Å beneath it as cut"]}, "method": {"name": "r²SCAN on a slab", "program": "our DFT code", "known_error": "In our r²SCAN tests on four faces of Fe and Ni, work functions were 0.25 to 1.0 eV too low, and Fe's mean surface energy matched measurement; other magnets' are untested."}, "notes": ["The slab was started in the crystal's magnetic order, and no other was tried at the face.", "The surface stress is rough: in our test on one face of a metal, it went from 0.8 to 1.9 N/m with the mesh and the thickness.", "The moments are sizes, for each element's outermost atoms, however deep those lie. Each is within a sphere whose radius is about 0.4 of its atom's shortest bond, so a change in that bond at the face changes the value by that alone.", "The cut breaks 12.7 Pr–Si (3.11 to 3.19 Å), 7.6 Pr–Pr (3.56 to 3.97 Å) and 5.1 Pr–Ge (3.27 Å) bonds per nm², for the two new faces together.", "The slab's two sides differ, so its energy and stress are their means, and any pair of numbers is in the order of the terminations.", "The slab is bare and stoichiometric. A learned potential (PET-OMat) chose its cut and starting positions, from which r²SCAN relaxed it, with its middle held. A reconstruction may have been missed, and no other thickness was tried.", "The remaining notes are on the crystal's structure and ground state.", "Pr is calculated as trivalent, with its 4f electrons held in the core, so their moment and levels are left out. Its PAW file is pslibrary's, regenerated with an added f projector that was set by agreement with VASP.", "r²SCAN can give a metal moments that are too large, or that the real one lacks, and can choose the wrong order."], "values": {"mean_surface_energy_J_per_m2": 1.13, "work_function_eV": [2.84, 3.48], "mean_tensile_surface_stress_averaged_over_directions_N_per_m": 0.8, "outer_atoms_move_out_from_slab_middle_A": [{"Pr": -0.16}, {"Si": -0.18}], "moment_within_spheres_of_topmost_atoms_μB": [{"Pr": 0.25}, {"Pr": 0.11}], "their_moment_within_spheres_in_the_crystal_μB": [{"Pr": 0.06}, {"Pr": 0.06}]}, "structure": {"cell": {"a": 7.911, "c": 14.094}, "sites": [["Pr", "4c", 0, 0, 0], ["Pr", "16l", 0.1772, 0.6772, 0.1453], ["Ge", "4a", 0, 0, 0.25], ["Si", "8h", 0.3867, 0.8867, 0]], "relaxed_in": "r²SCAN", "starting_structure": "a calculated one from the Materials Project", "slab": {"atoms": 32, "thickness_A": 11.2, "surface_cell": {"a": 9.0, "b": 9.0, "gamma": 103.1}}}, "ground_state": {"method": "r²SCAN", "program": "our DFT code", "energy_above_hull_meV_per_atom": 1, "magnetic_order_without_4f_moments": "ferromagnetic"}, "notes_on_the_results": {"notes": ["Another cut of this face gives 1.12 J/m², as the mean of its two sides.", "Another cut of this face gives 1.13 J/m²."]}, "run_times": {"this_property": ["The learned potential PET-OMat, first guess at the structure, which DFT may not use (16 atoms): 9 s on 4 vCPUs (AMD EPYC).", "The learned potential PET-OMat, screening and relaxations of candidate slabs, 3 runs (at most 96 atoms): from 60 s (1 face) to 5.3 min (14 faces) on 16 vCPUs, summing to 7.5 min.", "Our DFT code, r²SCAN relaxation in a fixed cell, 10 runs (spin-polarised, cell with vacuum): from 2.7 min (32 atoms, 25 k-points, 5 steps) to 17 min (64 atoms, 15 k-points, 5 steps) on 16 vCPUs (Intel Xeon), summing to 75 min.", "Our DFT code, r²SCAN single point, 12 runs (spin-polarised): from 1.9 min (16 atoms, 490 k-points) to 17 min (32 atoms, 280 k-points) on 16 vCPUs (Intel Xeon), summing to 88 min.", "Together these used 46 vCPU-hours.", "These runs were for 7 cuts of its faces together."]}}